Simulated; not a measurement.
{"property": "adsorption energy", "adsorbate": "BCl3", "adsorbate_name": "boron trichloride", "adsorbate_formula": "BCl3", "surface": "bare Ir(111)", "series": ["Adsorption of chlorinating gases on bare Ir(111), changing the gas", "Adsorption of compounds of B on bare Ir(111), changing the ligands", "Adsorption of the compounds MCl3 on bare Ir(111), changing the central atom M", "Adsorption of BCl3 on the close-packed faces of bare metals, changing the metal"], "definition": "The energy of the slab with one adsorbate, less those of the relaxed clean slab and the free adsorbate, so that a negative one means binding. It has no zero-point, thermal or spin–orbit term.", "method": "Plane-wave PAW DFT, with a dipole correction and Gaussian smearing of 0.2 eV, extrapolated to none. r²SCAN+rVV10 relaxed the slabs at a cutoff of 570 eV with a shifted 2×2 mesh, and their energies are single points with a shifted 3×3 mesh. rev-vdW-DF2 and vdW-DF2 each relaxed the lowest structure and its references again, with no search of its own (so a looser form may be lower in it) and with the slab scaled to its own lattice, at 510 eV (570 for vdW-DF2). The free adsorbate is in a box, at Γ with 0.01 eV of smearing. The DFT code's cutoffs are the middle of a smooth edge, and its single points have its search for lower electronic states. The slab's runs have no spin.", "slab": "The slab was cut from the bulk crystal, with 4 atomic layers. The lowest 2 are held at the bulk's places. Its cell has 64 Ir, and one adsorbate on one side, which is 0.98 per nm².", "search": "The learned potential PET-MAD with D3 and another learned potential proposed poses from 208 starts and 48 further moves. DFT took a few steps in 11 trials, and went on to relax 4. The search was for the whole molecule, and didn't look for its reactions, whose products may lie much lower. Starts were put in contact, so a barrier may lie between the gas and a structure here.", "known_errors": "Against 16 measured energies of NH₃ and small organic molecules on Cu, Ag, Au and Pt, r²SCAN+rVV10 failed our check. It missed them by 0.22 eV on average (31% of their mean), always binding too strongly, and changes between like cases by 0.22 eV (42%). The other methods' errors in the energies were 11% in rev-vdW-DF2, 34% in vdW-DF2 and 55% in RPBE (4 cases). None of those adsorbates had B or Cl. Against the RPA on its own structures, on Cu, Ru, Mo and TiN, r²SCAN+rVV10 bound molecules more strongly by 0.42 eV on average (44%, in 38 cases), and atoms and radicals by 0.45 eV (12%, in 17). rev-vdW-DF2 did so by 21% and 13%. In 70 random cases, two searches that were at least as thorough as this one differed by over 0.05 eV in five (by up to 1.2 eV, or about 50%), and in a sixth only one of them found a minimum with the molecule whole. So a lower structure is missed in a few per cent or more. In 25 cases, 1.3 to 2 times the area moved the energy by 0.02 eV on average (1%), and 0.19 at most. On ten metallic faces two more held layers moved CO's and O's energies by 0.06 eV on average (2%), and by 0.13 at most. ", "lower_product_from_another_start": {"about": "So in r²SCAN+rVV10 the whole adsorbate is at best metastable. The barrier to this wasn't calculated and may be high, and other products may lie lower.", "binding": "It is split into BCl2 (bonded to the surface's Ir) and Cl (bonded to the surface's Ir). Within the adsorbate 1 B–Cl bond opened."}, "log10_of_the_desorption_rate_per_s": {"about": "Only an estimate, which takes the binding energy for the barrier. Its prefactor of 1e16 per second is assumed, and could be off by two or three powers of ten. Each 0.1 eV of error in the energy is about another, and r²SCAN+rVV10 mostly binds too strongly, so the true rate is probably higher, and may lie outside the range. A reaction may come first.", "150 °C": {"r²SCAN+rVV10": 0, "range_over_the_functionals": [0, 11]}, "300 °C": {"r²SCAN+rVV10": 4, "range_over_the_functionals": [4, 13]}}, "in_r²SCAN+rVV10": {"geometry": {"about": "A bond here is a distance within 0.4 Å of the sum of two covalent radii, or 0.3 Å with H.", "binding": "Its B is bonded to 1 Ir of the surface; 2 of its Cl are each bonded to 1 Ir of the surface.", "bonds_to_the_surface": {"adsorbate B (which had bonds to 3 Cl) to surface Ir": {"ang": [2.12], "bond_index_ICOBI": [0.72]}, "adsorbate Cl (which had bonds to 1 B) to surface Ir": {"ang": [2.42, 2.42], "bond_index_ICOBI": [0.33, 0.33]}}, "height_of_its_lowest_B_over_the_outermost_Ir_ang": 2.14, "its_most_changed_bonds_free_and_adsorbed_ang": {"B–Cl": [[1.739, 1.97], [1.739, 1.97], [1.739, 1.784]]}, "angles_free_and_adsorbed_deg": {"at its bonded B": [[120.0, 120.0, 120.0], [98.9, 110.1, 110.2]]}, "largest_move_in_the_slab_but_for_H_ang": {"Ir": 0.12}, "shortest_distance_to_its_periodic_images_ang": 7.85}, "parts_of_the_energy_eV": {"straining_the_slab": 0.19, "straining_the_adsorbate": 2.44, "joining_the_two_in_those_shapes": -4.0}, "rVV10's_term_within_the_whole_eV": -0.56, "bader_charges_e": {"net_on_the_adsorbate's_atoms": -0.25, "at_its_closest_bonds_before_and_after": {"adsorbate B (which had bonds to 3 Cl)": [2.12, 1.5], "adsorbate Cl (which had bonds to 1 B)": [-0.71, -0.52], "surface Ir": [-0.07, -0.18]}}, "dipole_of_the_free_adsorbate_debye": 0.0, "work_function_clean_and_covered_eV": [5.63, 5.64], "d_band_centre_of_the_clean_site_from_the_fermi_level_eV": {"Ir": -2.32}, "vibrations": {"about": "Harmonic and unscaled. The slab is fixed but for atoms bonded to the adsorbate (unless 6.5 or more times as heavy as their partner), so some modes are partly the slab's. The zero-point change is with all of it fixed. The adsorbed list has only modes with over 12% of their kinetic energy on the adsorbate. Modes against the surface are rough, and those under 100 cm⁻¹ aren't listed.", "free_per_cm": [956, 953, 471, 455, 254, 254], "adsorbed_per_cm": [784, 487, 420, 308, 250, 232, 228, 207, 120], "change_of_zero_point_energy_on_adsorption_eV": -0.01}, "other_relaxed_structures": [{"binding": "Its B is bonded to 1 Ir of the surface; 2 of its Cl are each bonded to 1 Ir of the surface.", "closest_bonds": ["adsorbate B (which had bonds to 3 Cl) to surface Ir, 2.09 Å", "adsorbate Cl (which had bonds to 1 B) to surface Ir, 2.48 Å"], "energy_from_the_same_zero_eV": -1.25}, {"binding": "No atom of it is within bonding distance of the surface, and it has no ordinary hydrogen bond.", "energy_from_the_same_zero_eV": -0.59}], "structure": {"about": "In Å, from the slab's nearest atom, with z along the outward normal.", "cell_ang": [[10.844, 0.0, 0.0], [-5.422, 9.391, 0.0], [0.0, 0.0, 28.0]], "adsorbate": ["B 0.00 -0.61 2.03", "Cl 0.01 0.64 3.30", "Cl 1.49 -1.87 2.30", "Cl -1.51 -1.85 2.30"], "nearest_atoms_of_the_slab": ["Ir 0.00 0.00 0.00", "Ir 1.39 -2.37 -0.06", "Ir -1.40 -2.37 -0.06", "Ir -2.74 0.02 -0.14", "Ir 2.73 0.02 -0.14", "Ir -4.10 -2.36 -0.13", "Ir 4.09 -2.36 -0.13", "Ir 1.35 2.34 -0.12", "Ir -1.35 2.34 -0.12", "Ir 2.72 -4.72 -0.12"]}}, "as_the_other_functionals_relaxed_it": {"rev-vdW-DF2": {"lattice_longer_by_percent": 0.6, "bond_from_its_B_to_Ir_ang": 2.13}, "vdW-DF2": {"lattice_longer_by_percent": 4.0, "bond_from_its_B_to_Ir_ang": 2.16}}, "orbital_levels_from_the_vacuum_eV": {"about": "An empty level within 1.2 eV of the vacuum is left out.", "r²SCAN+rVV10": {"free_adsorbate": {"highest_filled": -8.0, "lowest_empty": -2.4}}}, "runs_below": "They are those on the slab with its adsorbate, and any that ran out of memory. The references' had like inputs, and are left out with their warnings. The first steps were stopped after six on purpose, which the DFT code can call a failure.", "run_times": ["relaxations with a learned potential, and not DFT (68 atoms): 16 s on one shared H100.", "search for poses with the learned potential PET-MAD-S 1.6.0 and D3 (68 atoms): 730 s on 16 vCPUs (AMD EPYC).", "r²SCAN+rVV10 first steps from several poses in the DFT code, 4 runs (68 atoms): 194 to 1,193 s each on 8 vCPUs (AMD EPYC, Intel Xeon).", "r²SCAN+rVV10 relaxation (68 atoms): 349 s on 8 vCPUs (AMD EPYC).", "r²SCAN+rVV10 forces at displaced structures, for vibrations, in the DFT code (68 atoms): 2,221 s on 8 vCPUs (AMD EPYC).", "r²SCAN+rVV10 single point, 4 runs (68 atoms): 440 to 915 s each on 8 vCPUs (AMD EPYC).", "rev-vdW-DF2 relaxation, 2 runs (68 atoms): 172 to 193 s each on 8 vCPUs (AMD EPYC).", "rev-vdW-DF2 single point, 2 runs (68 atoms): 124 to 158 s each on 8 vCPUs (AMD EPYC, Intel Xeon).", "vdW-DF2 relaxation, 2 runs (68 atoms): 287 to 724 s each on 8 vCPUs (AMD EPYC).", "vdW-DF2 single point, 2 runs (68 atoms): 171 to 197 s each on 8 vCPUs (AMD EPYC)."]}